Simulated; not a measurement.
{"formula": "AgNi4Se8", "space_group": "F-43m", "property": "relaxed structure and formation energy", "method": {"name": "r²SCAN", "program": "dft", "known_error": "On compounds other than oxides and halides in our tests, it missed measured formation enthalpies by 0.06 eV per atom and volumes by 1.6% on average. Its competing phases and elements may have used any of our builds. Put on one zero, their energies agreed within 0.13 meV per atom in nine of ten, but about one magnetic run in fifty ended in another state."}, "notes": ["A learned potential took the relaxation's first steps, and DFT finished it. No distortion of lower symmetry was looked for, except any that an order of spins or orbitals brings, so the crystal may be unstable against one.", "The hull is built from a list of measured and predicted phases of these elements, in the same method. Most of those were relaxed by a learned potential and then loosely by DFT, which in a few left the potential's cell as it was.", "In our tests the cohesive energies of 22 transition metals missed by 0.4 eV per atom on average, and a compound carries its elements' errors in proportion.", "The states at the Fermi level are averaged over about 0.1 eV.", "A label such as Se1 counts that element's sites, in the structure's order.", "The formation energy is relative to fcc Ag, ferromagnetic fcc Ni and trigonal Se.", "Our list of phases has no other structure of this formula, so none was compared."], "values": {"formation_energy_eV_per_atom": -0.271, "energy_above_hull_meV_per_atom": 38, "cohesive_energy_eV_per_atom": 3.48, "band_gap_eV": 0.0, "states_at_fermi_level_per_eV_per_atom": 0.55, "unenhanced_sommerfeld_coefficient_mJ_per_K2_per_mol_of_atoms": 1.3, "density_g_per_cm3": 6.15, "volume_Å3_per_atom": 20.25, "magnetic_order": "none", "list_of_orders": [{"order": "parallel spins (0.2 μB on Ni)", "energy_meV_per_magnetic_atom": -4.2}, {"order": "no moments", "energy_meV_per_magnetic_atom": 0}], "dimensions_of_bonding": 3, "is_polar": false, "nearest_neighbours_Å": {"Ni–Se": 2.39, "Ag–Se": 2.5}, "neighbours": {"Ag": "4 Se at 2.50 Å [AgSe₄ tetrahedron]", "Ni": "6 Se (3 at 2.39 and 3 at 2.42 Å) [NiSe₆ octahedron, angles 80 to 97°]", "Se1": "3 Ni at 2.42 Å and 1 Ag at 2.50 Å", "Se2": "3 Ni at 2.39 Å"}, "shortest_distances_of_other_pairs_Å": {"Ni–Ni": 3.52}, "lowest_mixture_of_other_formulas": [{"formula": "NiSe2", "space_group": "Pa-3", "share_of_atoms": 0.75, "formation_energy_eV_per_atom": -0.325, "structure_is_from": "the Materials Project"}, {"formula": "Ni3Se4", "space_group": "Fd-3m", "share_of_atoms": 0.135, "formation_energy_eV_per_atom": -0.368, "structure_is_from": "the Materials Project"}, {"formula": "Ag2Se", "space_group": "P2_12_12_1", "share_of_atoms": 0.115, "formation_energy_eV_per_atom": -0.132, "structure_is_from": "the Materials Project"}], "energy_above_that_mixture_meV_per_atom": 38}, "structure": {"cell": {"a": 10.173}, "sites": [["Ag", "4a", 0, 0, 0], ["Ni", "16e", 0.3777, 0.3777, 0.3777], ["Se", "16e", 0.142, 0.142, 0.142], ["Se", "16e", 0.6122, 0.6122, 0.6122]], "relaxed_in": "r²SCAN", "before_relaxation": {"source": "a calculated one from the Alexandria database", "space_group": "F-43m", "cell": {"a": 10.281}, "sites": [["Ag", "4a", 0, 0, 0], ["Ni", "16e", 0.3778, 0.3778, 0.3778], ["Se", "16e", 0.1427, 0.1427, 0.1427], ["Se", "16e", 0.6109, 0.6109, 0.6109]]}}, "notes_on_the_results": {"notes": ["Through its 4 Se, Ag shares corners with 12 Ni. Through its 6 Se, Ni shares edges with 6 Ni, and corners with 3 Ag.", "This is the lowest state found from six collinear starts. The list's distances and energies, per Ni, are from rougher runs with fewer k-points, on the structure relaxed from parallel spins. The differences below zero are too small for those runs to tell, and the lowest had no final run."]}, "run_times": {"relaxation_and_ground_state": ["The learned potential PET-OMat, first guess at the structure, which DFT may not use (13 atoms): 10 s on 4 vCPUs (AMD EPYC).", "r²SCAN single point, 8 runs (13 atoms): from 11 s (6×6×6 k-mesh, light settings) to 91 s (7×7×7 k-mesh, spin-polarised) on 4 vCPUs (AMD EPYC), summing to 4.3 min.", "r²SCAN single point, 4 runs (spin-polarised, light settings): from 33 s (13 atoms, 6×6×6 k-mesh) to 62 s (26 atoms, 108 k-points) on 16 vCPUs (AMD EPYC), summing to 3.1 min.", "r²SCAN relaxation (13 atoms, 6×6×6 k-mesh, 4 steps): 10 s on 16 vCPUs (AMD EPYC).", "r²SCAN single point with band energies (13 atoms, 6×6×6 k-mesh, bands at 47 k-points): 18 s on 4 vCPUs (AMD EPYC).", "Together these used 72 vCPU-minutes."]}}